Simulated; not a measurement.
{"material": "amorphous Zn₇₄In₁₃W₁₃ oxide", "nominal_atomic_percent": {"In": 5.59, "O": 56.99, "W": 5.59, "Zn": 31.83}, "how_its_cells_were_made": "The learned potential PET-MAD-S 1.6 cooled 6 melts of about 100 atoms (starting temperature 2200 to 2500 K) at 49 to 56 K/ps, with its pressure corrected to DFT's, to 45% of their starting temperature, and then to 300 K in a few ps. VASP, in r²SCAN+rVV10 without spin, then relaxed each glass's atoms and volume at 0 K. Springs kept the hot anions from pairing. So fast a quench leaves more disorder than a real glass has, and the composition may really crystallise or unmix.", "cell": "Number 3 of 6. One cell's values scatter about the glass's.", "atoms_in_the_cell": {"In": 4, "O": 56, "W": 6, "Zn": 32}, "structure": {"method": "A learned potential's quench, last relaxed in r²SCAN+rVV10 by our DFT code.", "cubic_cell_side_angstrom": 10.824, "positions_angstrom": {"In": [[3.95, 8.15, 6.23], [7.77, 4.75, 3.64], [9.95, 2.52, 4.23], [10.21, 9.63, 4.54]], "O": [[1.98, 10.11, 10.82], [0.77, 0.31, 8.33], [5.93, 10.76, 3.82], [7.84, 1.11, 10.68], [10.51, 1.84, 10.59], [3.06, 10.22, 2.99], [10.21, 9.16, 6.55], [4.28, 7.85, 2.26], [1.88, 7.48, 1.43], [4.66, 0.01, 0.8], [9.43, 6.33, 7.8], [7.6, 5.41, 5.68], [5.04, 9.89, 6.79], [2.67, 2.07, 0.39], [6.29, 1.0, 8.32], [6.78, 3.38, 10.78], [1.71, 5.2, 3.36], [1.24, 3.15, 8.58], [7.48, 10.76, 6.17], [1.28, 4.35, 0.9], [5.33, 2.5, 6.02], [2.56, 8.55, 7.59], [0.46, 7.99, 9.39], [8.47, 10.01, 8.59], [9.36, 2.05, 7.9], [8.39, 9.02, 3.79], [0.9, 3.2, 5.4], [0.67, 6.11, 6.03], [5.97, 2.18, 2.17], [2.09, 5.72, 9.08], [6.03, 9.25, 9.37], [8.61, 3.7, 1.8], [5.57, 7.72, 4.9], [0.22, 2.15, 2.47], [7.84, 2.8, 4.68], [3.17, 4.79, 5.8], [9.9, 6.91, 1.27], [7.06, 3.82, 8.16], [4.13, 3.73, 8.8], [9.86, 9.82, 0.92], [0.71, 8.89, 3.19], [4.82, 6.6, 7.5], [4.18, 4.76, 0.55], [10.16, 0.73, 5.19], [5.52, 4.76, 3.6], [7.36, 6.34, 2.34], [8.49, 1.1, 2.36], [9.61, 4.86, 10.13], [3.64, 0.75, 8.89], [3.56, 2.59, 3.19], [9.88, 4.72, 4.27], [4.13, 7.77, 10.35], [2.75, 7.77, 4.53], [7.17, 9.12, 1.12], [7.18, 8.31, 7.08], [6.88, 6.09, 9.96]], "W": [[2.52, 8.54, 2.95], [3.24, 0.49, 10.6], [6.49, 10.08, 7.83], [0.09, 1.85, 8.83], [1.47, 4.84, 5.09], [7.5, 2.29, 1.25]], "Zn": [[4.4, 3.57, 4.74], [7.36, 10.36, 2.59], [7.04, 3.59, 6.31], [8.29, 5.84, 0.56], [10.41, 0.64, 1.54], [5.62, 7.31, 9.17], [0.83, 9.2, 7.82], [0.13, 6.01, 9.13], [2.5, 7.67, 9.3], [4.67, 2.15, 7.85], [0.25, 8.46, 0.41], [6.81, 9.22, 5.0], [9.53, 5.67, 5.99], [2.58, 4.07, 10.18], [6.6, 1.29, 5.02], [0.61, 5.93, 1.85], [1.94, 2.96, 2.19], [9.02, 8.2, 7.79], [9.3, 0.21, 6.88], [8.21, 5.19, 8.75], [4.73, 3.81, 2.06], [10.34, 3.65, 0.66], [7.62, 2.22, 9.05], [5.3, 8.92, 0.65], [3.57, 6.51, 0.87], [8.33, 9.99, 10.55], [8.55, 7.97, 2.15], [4.45, 0.81, 2.9], [5.58, 4.54, 9.83], [6.42, 6.65, 6.37], [3.43, 5.22, 7.75], [5.59, 6.73, 3.22]]}}, "density": {"method": "The volume that VASP's r²SCAN+rVV10 gave after the learned potential's quench.", "known_error": "It was 4% from the measured density (root mean square) in 45 oxide glasses and dense films.", "g_per_cm3": 5.96}, "thermal_conductivity": {"method": "Calculated by the harmonic theory of Allen and Feldman, in r²SCAN+rVV10 without spin, by our plane-wave PAW DFT code. That relaxed the cell's atoms again at its volume, to 0.003 eV/Å, and found its force constants by perturbation theory, at 500 eV and Γ. They were interpolated to 4×4×4 wavevectors, with the long-ranged forces of the Born charges. A mode's diffusivity sums its couplings to the others by the heat flux, and we gave that sum's delta function a Gaussian's standard deviation of 0.94 meV, which is four spacings of the lower half of the modes. The modes have Bose–Einstein statistics, and the structure is frozen at every temperature. Anharmonicity, the long free paths of sound waves, any electrons' heat and a film's interfaces are left out.", "known_error": "It usually reads low, and it failed its check on films. For about 55 bulk oxide glasses at room temperature, it gave a median 0.8 of the measured value, and 0.65 to 1.1 for eight in ten. About a quarter of those were measured as diffusivities, which we multiplied by our own heat capacities. For 19 oxide and nitride films the median was 0.8 too, but that range was 0.5 to 1.6, and it predicted the changes between one laboratory's films no better than assuming none. In–Zn and In–Ga–Zn oxides read 0.45 to 0.75, and no oxide of Hf or Zr could be checked. Other temperatures are nearly unchecked, and the cold values can be much lower still, as Si₃N₄'s was at 100 K.", "at_300_k_w_per_m_k": 0.657, "along_x_y_and_z_at_300_k_w_per_m_k": [0.675, 0.621, 0.676], "by_temperature_w_per_m_k": {"100 K": 0.402, "150 K": 0.509, "200 K": 0.578, "250 K": 0.625, "300 K": 0.657, "400 K": 0.697, "500 K": 0.718, "600 K": 0.731}}, "dielectric_response": {"method": "Perturbation theory in r²SCAN+rVV10 by our DFT code, on a shifted 2×2×2 mesh, with the ions' part from the harmonic modes at Γ. One soft mode can dominate that part in a cell.", "known_error": "These weren't themselves checked against measurements. In 356 oxide cells both constants were a median 2% above those of a method in VASP, whose static constant erred by about 25% against measured oxides. That one was 1.6 to 1.8 times too high for five of nine films with much La or Zr, and only 0.4 to 0.6 of the four highest measured constants, those of Nb₂O₅, SrTa₂O₆, LaLuO₃ and a bismuth borate.", "electronic_dielectric_constant": 4.02, "static_dielectric_constant": 12.9, "mean_born_charges_e": {"In": 3.24, "O": -1.99, "W": 4.88, "Zn": 2.16}}, "run_times": ["r²SCAN+rVV10 relaxation, perturbation theory with a field and Allen–Feldman sums in our DFT code (98 atoms): 602 s on 16 vCPUs (AMD EPYC)."]}